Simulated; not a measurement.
{"property": "capture of carriers at a defect's level", "host": "β-Ga₂O₃", "formula": "Ga2O3", "space_group": "C2/m", "defect": "Li on a site of Ga next to Ti on a site of Ga", "symbol": "Li_Ga–Ti_Ga", "level": "(+1/0)", "lies_on": "site 1 of Ga's 2 kinds (4 O at a mean 1.84 Å in the crystal) and site 2 of Ga's 2 kinds (6 O at a mean 2.00 Å in the crystal)", "series": ["Capture at the levels of Li_Ga–Ti_Ga in β-Ga₂O₃", "Capture at the (+1/0) level of Li_Ga in β-Ga₂O₃, alone and with a neighbouring defect", "Capture at the (+1/0) level of Ti_Ga in β-Ga₂O₃, alone and with a neighbouring defect"], "method": "Every value is calculated by DFT, and not measured, in our plane-wave PAW DFT code. Each is under its method's name: the screened hybrid HSE06; DD-r²SCAN, which is r²SCAN with a share of 1/ε∞ = 0.265 of unscreened exact exchange; the middle-range hybrid HISS; or plain r²SCAN, whose gap is too narrow. The cell has 170 sites, on r²SCAN's lattice, with one mean-value k-point and smooth cutoffs centred on 510 eV (HSE06 and HISS) and 540 eV (DD-r²SCAN and r²SCAN). Each charge's start came from a search of many sites, shapes and spins in r²SCAN and HSE06, on an earlier build. HSE06 relaxed those starts. To find two states that a downhill path joins, one charge's structure is then given the other charge and relaxed. Each method relaxed both states at those spins, and followed each along the line through the minima, with closed shells kept unpolarised. Lower electronic states were searched for at both minima's structures, and not at the other points. The points take a looser SCF tolerance than the default, which moved a test's energy by under 0.2 meV. Where the carrier leaves its orbital on the defect, the difference of the two curves is extended as a straight line. Levels have Kumagai and Oba's correction (Phys. Rev. B 89, 195205), and count from that method's own band edges. The ions beyond the cell are added, as a second vibration that a point charge displaces, to the relaxation energies, Huang–Rhys factors, light, barriers and cross-sections. Cross-sections follow Alkauskas, Yan and Van de Walle (Phys. Rev. B 90, 075202), on each method's anharmonic curves. All take HSE06's electron–phonon coupling with the bands within 26 meV of the edge, uncorrected for the cell's charge, and a point charge's Sommerfeld factor at HSE06's harmonic mean mass. That analysis is by our own code. There is no spin–orbit coupling, dispersion term, vibrational entropy or narrowing of the gap by vibrations.", "lab_check": {"result": "This kind missed most of the marks that were set before it was compared with measurements. Only its levels passed. The figures are HSE06's, mostly for Si, Ge and GaN, and no gate oxide or silicon nitride was checked.", "levels": "Passed in HSE06 and DD-r²SCAN, and missed in the other two. 55 of 57 were found, and missed by 0.13 eV on average (10% of the gap), and by up to 0.67. DD-r²SCAN's missed by 0.13, HISS's by 0.18 and r²SCAN's by 0.28. Differences within a host missed by 0.14 eV, which is 90% of their mean size, though those over 0.2 eV had the right sign in 93% of pairs. The only three in oxides (Ga₂O₃ and ZnO) were all about 0.4 eV too shallow (34 to 71% of their depth). HSE06's gaps of GaN and AlN are 8% too narrow, and the other hybrids' 5 to 16% too wide. Oxides' gaps may be further off.", "relaxation_energies": "Missed. 20 were too large by 0.17 eV on average (53% of the measured mean), as an offset and not a factor, and the other hybrids' were larger still. In GaN about 0.07 eV of that comes from how the measured ones are defined. Changes within a host were good to 28%, and those over 0.1 eV had the right sign in 96% of pairs. Ten phonon energies were 37% too low, largely as they leave out the ions beyond the cell.", "light": "Missed. All 16 energies were too low, by 0.45 eV on average (17%; DD-r²SCAN's missed by 12% and HISS's by 11%) and by up to 1.3 in ZnO, though changes over 0.2 eV within a host all had the right sign. Ten widths in GaN were within 11% on average, but their order was unreliable.", "cross_sections": "Missed badly. 30 of 44 got a value. The 16 that release under three times their relaxation energy were off by a median factor of 10, and by up to 10⁵. The other 14 were off by a median factor of about 6,000, and by up to 10¹⁰ or more, nearly all too low, as were all 7 at attractive centres.", "barriers": "Missed. The cross-sections' own had a value for only 11, which missed by 0.02 eV on average, or as much as their size. Of the 16 classical barriers on the curves, 8 were under 0.1 eV, and the rest were 0.12 to 2.3 eV. So a high barrier or a small cross-section here doesn't show that the real capture is slow."}, "known_error": "A random sample, of 69 levels of 25 defects, was repeated in HSE06 in a cell about twice as large, at one k-point. In gaps over 2 eV the levels moved by 0.3% of the gap on average, the relaxation energies by 1.5% of their mean and the barriers by 5% of theirs. In narrower gaps those were 1.3%, 7% and 27%, the last mostly in a few cases. Cross-sections typically moved under twofold, but at worst by over 10⁵ (in Ge). By the later, fuller set of those repeats, about one in nine distances between the minima, and one in seven Huang–Rhys factors, moved by 10% or more. Searching 26 crossings in all coordinates changed their barriers by about 20% of their mean, and lowered 5 by over 0.1 eV. In a small cell, VASP's HSE06 repeated 172 sums of the two relaxation energies to 0.3% of their mean in the wider gaps, and to 0.5% in the narrower. In one more it ended in another electronic state, and was 55% higher. A barrier that rests on an extended curve is rough. Searching 61 defects again, with three times the random moves, found a lower state at 7 of their 183 stable charges (4%).", "definitions": "Q is the mass-weighted distance along the straight line from the higher charge's minimum (x = 0) to the lower's (x = 1). A charge's relaxation energy is its energy at the other's structure above its own minimum. Its phonon energy is from the cell's curvature along Q about that minimum, and its Huang–Rhys factor counts the phonons in its relaxation. A barrier on the curves is the least classical energy at which the two states meet, with the carrier at its band's edge. Tunnelling or a crossing off the line can make a real activation energy far lower, and a repulsive centre's field adds to it. Marcus's is (released − λ)²/4λ, for the mean relaxation energy λ, where the two are within twofold. A capture is inverted if it releases more than the final charge's relaxation energy. Light's energies are vertical ones, between the level and that band's edge. They're given where they lie in the gap and both charges keep the carrier on the defect, and don't show that it glows. A width is at half height, for a Gaussian. It takes one vibration along the line for all those in the cell, and so is narrower than they would give wherever soft and stiff ones both take part. A cross-section is for direct capture by many phonons alone, into one final structure, and is the coefficient over √(3kT/m), with the density-of-states mass. It leaves out capture through excited or hydrogen-like states, other vibrations, Auger capture and light, so a real one can be far larger. The carrier is taken to be in its band, though many oxides trap holes by themselves. A host's atom between the sites, with an empty site beside it, has sometimes just swung aside by about 1 Å, with its bonds whole. A small v is a vacancy.", "notes_with_values_in_HSE06_unless_they_name_another_method": ["In this host HSE06 traps a hole with no defect, about 0.24 eV from its band's edge. So a defect binds one only by as much as its level is deeper than that.", "Some of these results are doubtful; see the notes after them."], "band_gap_eV": {"HSE06": 4.21, "DD-r²SCAN": 5.54, "HISS": 5.39, "r²SCAN": 3.02}, "level_above_valence_band_eV": {"HSE06": 1.01, "DD-r²SCAN": 1.79, "HISS": 1.61, "r²SCAN": 0.27}, "distance_between_the_minima_u½Å": {"HSE06": 2.37, "DD-r²SCAN": 2.41, "HISS": 2.46, "r²SCAN": 2.15}, "longest_move_of_an_atom_Å": {"HSE06": 0.24, "DD-r²SCAN": 0.2, "HISS": 0.18, "r²SCAN": 0.23}, "part_of_each_relaxation_energy_from_ions_beyond_the_cell_eV": 0.3, "states": [{"charge": 1, "net_spin_μB": 2, "structure_in_HSE06": "One Li lies on a 4-fold site of Ga, with 4 O at 1.84 to 1.95 Å. One Ti lies on a 6-fold site of Ga, with 6 O at 1.75 to 2.22 Å. Those two atoms are 3.24 Å apart.", "relaxation_is_a_rough_one_from_an_extended_curve_in": "r²SCAN", "relaxation_energy_eV": {"HSE06": 1.13, "DD-r²SCAN": 1.31, "HISS": 1.38, "r²SCAN": 0.76}, "phonon_energy_meV": {"HSE06": 37, "DD-r²SCAN": 38, "HISS": 38, "r²SCAN": 34}, "Huang_Rhys_factor": {"HSE06": 26.0, "DD-r²SCAN": 31.0, "HISS": 32.0, "r²SCAN": 17.0}}, {"charge": 0, "net_spin_μB": 1, "structure_in_HSE06": "One Li lies on a 4-fold site of Ga, with 4 O at 1.83 to 1.96 Å. One Ti lies on a 6-fold site of Ga, with 6 O at 1.75 to 2.22 Å. Those two atoms are 3.20 Å apart.", "relaxation_energy_eV": {"HSE06": 1.32, "DD-r²SCAN": 1.48, "HISS": 1.53, "r²SCAN": 0.89}, "phonon_energy_meV": {"HSE06": 41, "DD-r²SCAN": 43, "HISS": 44, "r²SCAN": 39}, "Huang_Rhys_factor": {"HSE06": 28.0, "DD-r²SCAN": 31.0, "HISS": 32.0, "r²SCAN": 19.0}}], "electron_capture": {"reaction": "Li_Ga–Ti_Ga(+1) + e⁻ → Li_Ga–Ti_Ga(0)", "centre": "attractive", "energy_released_eV": {"HSE06": 3.2, "DD-r²SCAN": 3.75, "HISS": 3.78, "r²SCAN": 2.75}, "barrier_rests_on_an_extended_curve_in": "HSE06, DD-r²SCAN, HISS and r²SCAN", "barrier_on_the_curves_eV": {"r²SCAN": "1.3 to 1.9, by where the extension begins"}, "Marcus's_barrier_eV": {"HSE06": 0.8, "DD-r²SCAN": 0.99, "HISS": 0.92, "r²SCAN": 1.13}, "emitted_light_eV": {"HSE06": 1.89, "DD-r²SCAN": 2.27, "HISS": 2.25, "r²SCAN": 1.86}, "its_width_at_0_K_eV": {"DD-r²SCAN": 0.63, "HISS": 0.64, "r²SCAN": 0.45}, "absorbed_light_that_frees_the_carrier_eV": {"DD-r²SCAN": 5.06, "HISS": 5.16}, "doubts_on_the_cross_section": "With the coupling at Li_Ga–Ti_Ga(+1) instead, HSE06 gives 6.6e-23 cm², though that coupling may be another orbital's. An attractive centre often captures much faster through its hydrogen-like states.", "direct_multiphonon_cross_section_at_300_K_cm²": {"HSE06": 9.1e-22, "DD-r²SCAN": 4.5e-24, "HISS": 6.8e-24}, "its_range_among_the_hybrids_in_decades": 2.3, "in_HSE06": {"coupling_eV_per_u½Å": 0.004, "coupling_taken_at": "Li_Ga–Ti_Ga(0)", "Sommerfeld_factor_at_300_K": 7.7, "coefficient_at_300_K_cm³_per_s": 2e-14, "cross_section_cm²": {"150 K": 1.2e-22, "450 K": 8e-21}, "its_activation_energy_near_300_K_eV": 0.12}}, "hole_capture": {"reaction": "Li_Ga–Ti_Ga(0) + h⁺ → Li_Ga–Ti_Ga(+1)", "centre": "neutral", "energy_released_eV": {"HSE06": 1.01, "DD-r²SCAN": 1.79, "HISS": 1.61, "r²SCAN": 0.27}, "barrier_rests_on_an_extended_curve_in": "DD-r²SCAN, HISS and r²SCAN", "barrier_on_the_curves_eV": {"HSE06": 0.01, "DD-r²SCAN": 0.05, "HISS": 0.01}, "Marcus's_barrier_eV": {"HSE06": 0.01, "DD-r²SCAN": 0.03, "HISS": 0.0, "r²SCAN": 0.09}, "emitted_light_eV": {"DD-r²SCAN": 0.48, "HISS": 0.23}, "absorbed_light_that_frees_the_carrier_eV": {"HSE06": 2.32, "DD-r²SCAN": 3.27, "HISS": 3.14, "r²SCAN": 1.16}, "doubts_on_the_cross_section": "The coupling was taken at a minimum beyond the stretch over which the curves follow one orbital, so it may be another orbital's.", "direct_multiphonon_cross_section_at_300_K_cm²": {"HSE06": 4.5e-15, "DD-r²SCAN": 1.4e-15, "HISS": 3.8e-15, "r²SCAN": 1.6e-16}, "its_range_among_the_hybrids_in_decades": 0.5, "in_HSE06": {"coupling_eV_per_u½Å": 0.014, "coupling_taken_at": "Li_Ga–Ti_Ga(+1)", "Sommerfeld_factor_at_300_K": 1.0, "coefficient_at_300_K_cm³_per_s": 2.7e-08, "cross_section_cm²": {"150 K": 7.1e-15, "450 K": 3.3e-15}, "its_activation_energy_near_300_K_eV": -0.02}}, "agreement_between_methods": {"the_level_lies": {"in the gap's lower half": "HSE06, DD-r²SCAN, HISS and r²SCAN"}, "the_lower_barrier_on_the_curves_is": {"the hole's": "HSE06, DD-r²SCAN and HISS"}, "the_electron's_capture_is": {"inverted": "HSE06, DD-r²SCAN, HISS and r²SCAN"}, "the_hole's_capture_is": {"not inverted": "HSE06 and r²SCAN", "inverted": "DD-r²SCAN and HISS"}, "range_of_λ_among_the_hybrids_as_percent_of_its_mean": 17}, "atoms_in_HSE06": {"orbital_that_takes_the_carrier": "By Löwdin's projections at x = 0.5 and one k-point, which can make like atoms differ, it has 70% on O6 (mostly p) and 14% on O10 (mostly p), and 2% on the half of the atoms that is furthest from the defect.", "bonds_and_near_distances_that_change_most_Å_from_+1_to_0": ["O6–O10 2.45 → 2.84", "O6–Ga3 2.015 → 1.844", "O6–Li1 1.947 → 1.834", "Ga1–O6 1.887 → 1.777", "Ga3–O12 1.956 → 2.035", "Ga2–O10 2.010 → 1.952", "Ga3–O11 2.058 → 2.111"], "columns": "atom | place at x = 0, in Å from the defect's middle | move to x = 1, in Å | moments at x = 0 and 1, in μB | Bader charges likewise", "nearest_atoms": ["Li1 | -0.01 0.73 1.45 | 0.10 -0.09 0.02 | 0.01 0.01 | 0.89 0.89", "Ti1 | 0.01 -0.73 -1.45 | 0.01 -0.02 0.03 | 0.00 0.00 | 2.41 2.40", "O1 | -0.26 0.68 -0.44 | -0.01 0.01 -0.02 | 0.01 0.00 | -1.21 -1.20", "O2 | -1.29 0.72 2.77 | 0.02 0.00 0.00 | 0.00 0.00 | -1.37 -1.37", "O3 | -0.26 -2.27 -0.37 | -0.01 -0.02 -0.01 | 0.01 0.00 | -1.29 -1.29", "O4 | 1.13 2.25 1.79 | 0.01 0.00 -0.02 | 0.77 0.79 | -0.82 -0.81", "O5 | 1.94 -0.80 -1.19 | 0.02 0.00 -0.05 | 0.01 0.00 | -1.32 -1.31", "O6 | 1.13 -0.81 1.81 | 0.07 0.01 -0.14 | 0.75 0.00 | -0.84 -1.37", "O7 | -1.85 -0.81 -2.21 | 0.01 0.00 -0.01 | 0.00 0.00 | -1.34 -1.35", "O8 | 0.20 0.69 -2.98 | 0.00 0.01 -0.01 | 0.00 0.00 | -1.35 -1.35", "O9 | 0.19 -2.33 -2.97 | 0.01 0.01 0.00 | 0.00 0.00 | -1.36 -1.36", "Ga1 | 0.11 -2.35 1.43 | 0.10 0.09 0.02 | 0.01 0.00 | 1.98 1.97", "O10 | 0.61 -0.81 4.21 | -0.05 0.00 0.23 | 0.15 0.00 | -1.25 -1.34", "Ga2 | -1.39 -0.75 4.06 | 0.03 -0.01 0.01 | 0.00 0.00 | 2.05 2.05", "Ga3 | 3.13 -0.80 2.04 | -0.12 0.00 -0.05 | 0.01 0.00 | 2.05 2.04", "O11 | 2.92 -2.33 3.41 | -0.02 -0.02 0.01 | 0.00 0.00 | -1.34 -1.35", "O12 | 4.98 -0.81 2.68 | -0.05 0.00 0.00 | 0.00 0.00 | -1.35 -1.34"]}, "curves_in_HSE06": {"columns": "x | Q in u½Å | the cell's energy in eV above its own minimum, of Li_Ga–Ti_Ga(+1) | of Li_Ga–Ti_Ga(0). Brackets mark a point that the curve leaves out, as one charge's electrons are changing their state there or before it, and a dash one that wasn't obtained.", "points": ["-1.58 | -3.73 | 2.627 | –", "-1.18 | -2.80 | 1.419 | –", "-0.79 | -1.87 | 0.611 | –", "-0.39 | -0.93 | 0.147 | (1.392)", "0.00 | 0.00 | 0.000 | (1.018)", "0.25 | 0.59 | 0.057 | 0.626", "0.50 | 1.18 | 0.225 | 0.282", "0.75 | 1.78 | 0.494 | 0.071", "1.00 | 2.37 | 0.836 | 0.000", "1.35 | 3.20 | (1.253) | 0.145", "1.71 | 4.06 | – | 0.608", "2.07 | 4.91 | – | 1.411", "2.44 | 5.78 | – | 2.614"]}, "host_crystal": {"primitive_cell_Å": ["0.0000 3.0398 0.0000", "-1.3888 0.0000 5.6410", "6.1283 -1.5199 0.0022"], "supercell_matrix": [[-2, -2, -1], [-4, 1, 0], [1, -1, -2]], "nearest_image_Å": 12.6, "means_over_directions_in_r²SCAN": {"optical_permittivity": 3.78, "static_permittivity": 11.0, "mean_longitudinal_optical_phonon_meV": 80}, "masses_of_one_band_and_valley_in_HSE06": {"electron": {"density_of_states": 0.27, "harmonic_mean": 0.27}, "hole": {"density_of_states": 3.7, "harmonic_mean": 3.6}}}, "notes_on_the_results": {"notes_with_values_in_HSE06_unless_they_name_another_method": ["In HSE06 the carrier changes its orbital on the defect between the minima. The curves keep to one orbital, so barriers beyond that change are less sure.", "In r²SCAN the range of the electron's barrier includes an extension from a point at which two orbitals seem to mix, which tends to be too high."]}, "run_times": ["HSE06 relaxation and search for lower electronic states in our DFT code, 3 runs (170 atoms): 35 to 44 s each on one H100.", "HSE06 in our DFT code: both charges' relaxations, the points of both curves, and the searches for lower electronic states (170 atoms): 231 s on one H100.", "HSE06 relaxation of the perfect supercell, and band edges in the primitive cell, in our DFT code (170 atoms): 19 s on one H200.", "HSE06 electron–phonon couplings with the band edges in our DFT code (170 atoms): 220 s on one H100.", "DD-r²SCAN in our DFT code: both charges' relaxations, the points of both curves, and the searches for lower electronic states (170 atoms): 396 s on one H100.", "DD-r²SCAN relaxation of the perfect supercell, and band edges in the primitive cell, in our DFT code (170 atoms): 17 s on one H200.", "HISS in our DFT code: both charges' relaxations, the points of both curves, and the searches for lower electronic states (170 atoms): 326 s on one H100.", "HISS relaxation of the perfect supercell, and band edges in the primitive cell, in our DFT code (170 atoms): 51 s on one H200.", "r²SCAN in our DFT code: both charges' relaxations, the points of both curves, and the searches for lower electronic states (170 atoms): 1,512 s on 32 vCPUs (AMD EPYC 9755).", "r²SCAN relaxation of the perfect supercell, and band edges in the primitive cell, in our DFT code (170 atoms): 20 s on 32 vCPUs (AMD EPYC)."]}